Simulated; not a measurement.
{"formula": "MgSiO3", "space_group": "Pbcn", "property": "elastic stiffness", "method": {"name": "r²SCAN, from the stresses under strains of about 1% with the atoms relaxed, at 0 K", "program": "dft", "known_error": "In our tests of r²SCAN on semiconductors and insulators without moments, the bulk modulus was typically 6% from the measured one (167 crystals), and the shear modulus 4%, mostly too high (57)."}, "notes": ["The constants are the independent ones, in Voigt's notation, with x along a and y in the plane of a and b.", "The first three moduli are a polycrystal's, as Hill's means of Reuss's and Voigt's bounds, and they give the sound speeds and the Debye temperature. The hydrostatic bulk modulus is a single crystal's, in the limit of zero pressure. The minimum conductivity is Cahill's estimate of what vibrations alone would carry in the same solid fully disordered, at high temperature, and isn't the crystal's.", "An elastically stable crystal can still have unstable vibrations.", "The remaining notes are on the crystal's structure and ground state.", "A real form can lie above another if it is made at high pressure or temperature. DFT can also misrank two forms, as r²SCAN puts rutile above anatase, and hcp Co above bcc.", "The gap in r²SCAN is typically 20 to 30% too narrow, by our tests."], "structure": {"cell": {"a": 9.263, "b": 8.725, "c": 5.318}, "sites": [["Mg", "4c", 0, 0.0962, 0.25], ["Mg", "4c", 0, 0.7371, 0.25], ["Si", "8d", 0.2078, 0.4088, 0.0663], ["O", "8d", 0.1181, 0.0939, 0.5783], ["O", "8d", 0.123, 0.2502, 0.0696], ["O", "8d", 0.1505, 0.4753, 0.79]], "relaxed_in": "r²SCAN", "starting_structure": "a calculated one from the Materials Project"}, "values": {"bulk_modulus_GPa": 117, "shear_modulus_GPa": 69.5, "young_modulus_GPa": 174, "poisson_ratio": 0.25, "elastically_stable": true, "elastic_constants_GPa": {"C11": 242, "C12": 79.7, "C13": 59.7, "C22": 162, "C23": 68.9, "C33": 241, "C44": 88.5, "C55": 55.6, "C66": 67.5}, "density_g_per_cm3": 3.1, "hydrostatic_bulk_modulus_GPa": 115, "bulk_modulus_bounds_GPa": [115, 118], "shear_modulus_bounds_GPa": [67.7, 71.4], "universal_anisotropy_index": 0.3, "bulk_over_shear_modulus": 1.68, "young_moduli_along_x_y_z_GPa": [200, 125, 208], "linear_compressibilities_along_x_y_z_per_TPa": [2.2, 4.04, 2.46], "longitudinal_sound_speed_km_per_s": 8.21, "transverse_sound_speed_km_per_s": 4.73, "mean_sound_speed_km_per_s": 5.26, "debye_temperature_K": 709, "minimum_lattice_thermal_conductivity_W_per_m_K": 2.0}, "measured": ["Measured on MgSiO3 (enstatite, Pbca): Debye temperature 731 K (from elastic constants, from room-temperature mean sound velocity).", "Measured on MgSiO3 (enstatite, Pbca): Debye temperature 719 K.", "Measured on MgSiO3 (orthorhombic): Poisson's ratio 0.216 (single crystal, 298 K, Hill average from single-crystal elastic constants, Brillouin scattering).", "Measured on MgSiO3 (Pbca): Poisson's ratio 0.215 (295 K, Voigt-Reuss-Hill average of measured elastic constants).", "Measured on MgSiO3 (phase not stated): Young's modulus 90 GPa (ceramic).", "Measured: bulk modulus 112 GPa (protoenstatite, 298 K, adiabatic).", "Measured: bulk modulus 112 GPa (protoenstatite).", "Measured: density 3.1 g/cm³ (protoenstatite, 293 K).", "Measured: density 3.1 g/cm³ (protoenstatite, theoretical (X-ray) density).", "Measured: density 3.1 g/cm³ (protoenstatite, theoretical density).", "Measured on MgSiO3 (bridgmanite, Pnma): longitudinal speed of sound 10.94 km/s.", "Measured on MgSiO3 (orthorhombic): longitudinal speed of sound 8.078 km/s (single crystal, 298 K, Hill average from single-crystal elastic constants, Brillouin scattering).", "Measured on MgSiO3 (Pbca): mean speed of sound 5.376 km/s (measured elastic constants).", "Measured: shear modulus 63 GPa (protoenstatite, 298 K, isotropic average).", "Measured on MgSiO3 (perovskite, Pnma): transverse speed of sound 6.53 km/s (298 K).", "Measured on MgSiO3 (bridgmanite, Pnma): transverse speed of sound 6.69 km/s."], "ground_state": {"method": "r²SCAN", "program": "dft", "energy_above_hull_meV_per_atom": 6, "magnetic_order": "none"}, "notes_on_the_results": {"notes": ["The remaining notes are on the crystal's structure and ground state.", "The crystal's relaxation began in space group Pna2_1 with 40 atoms in the primitive cell, and ended within 0.03 Å of the higher symmetry of space group Pbcn.", "The crystal lies 6 meV per atom above another structure of this formula, a measured one (COD 1548551) in space group P2_1/c."]}, "run_times": {"this_property": ["r²SCAN relaxation in a fixed cell for the elastic constants, 7 runs (40 atoms, 54 k-points): from 38 s (1 step) to 89 s (5 steps) on 16 vCPUs (Intel Xeon), summing to 8.0 min."]}}